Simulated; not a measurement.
{"formula": "KMn2SnBr8", "space_group": "P-3", "property": "effective masses", "method": {"name": "r²SCAN+U+rVV10 without spin–orbit coupling or phonons, as the bare bands' conductivity masses, averaged over each edge's carriers at 300 K", "program": "The DFT code and BoltzTraP2 26.3.1"}, "notes": ["A carrier's mass is the harmonic mean over directions.", "The distance to the next band is the least at one k-point, among the states within 0.1 eV of the edge.", "A density-of-states mass is that of one band with both spins which would hold as many carriers.", "The moments are held in their order, which a real crystal may have lost at 300 K. Another order, even of nearly the same energy, can halve or double a heavy mass.", "These masses can depend strongly on the U, and with the same U two codes differed by a quarter in one of our tests. Real carriers in such a crystal may hop as small polarons, which are left out.", "Coordinates of k are in the reciprocal axes of the conventional cell.", "The remaining notes are on the crystal's structure and ground state.", "In our tests on five chlorides and bromides, the gap in r²SCAN with a U was up to 1.5 eV too narrow.", "r²SCAN+U+rVV10 can choose the wrong magnetic order, or give one to a crystal that really has none."], "caution": "Some of these results are doubtful; see the notes after them.", "values": {"electron_mass_mₑ": 0.35, "electron_masses_by_direction_mₑ": {"in the ab plane": 0.49, "along c": 0.22}, "electron_density_of_states_mass_mₑ": 0.21, "effective_density_of_conduction_states_at_300_K_per_cm3": 2.5e+18, "conduction_bottom_at": "Γ", "distance_to_the_next_conduction_band_of_its_spin_eV": 3.46, "distance_to_the_conduction_bottom_of_the_other_spin_eV": 2.93, "hole_mass_mₑ": 5.7, "hole_masses_by_direction_mₑ": {"in the ab plane": 9.9, "along c": 3.1}, "hole_density_of_states_mass_mₑ": 8.8, "effective_density_of_valence_states_at_300_K_per_cm3": 6.5e+20, "valence_top_at": "near k = (0.25, −0.12, 0.44)", "distance_to_the_next_valence_band_of_its_spin_eV": 0.72, "distance_to_the_valence_top_of_the_other_spin_eV": 0.49}, "structure": {"cell": {"a": 6.777, "c": 9.622}, "sites": [["K", "1a", 0, 0, 0], ["Mn", "2d", "1/3", "2/3", 0.25], ["Sn", "1b", 0, 0, 0.5], ["Br", "2d", "1/3", "2/3", -0.0023], ["Br", "6g", 0.0264, 0.3393, 0.6738]], "relaxed_in": "r²SCAN+U+rVV10 (U = 1.7 eV on Mn)", "starting_structure": "a calculated one from the Alexandria database"}, "ground_state": {"method": "r²SCAN+U+rVV10", "program": "dft", "energy_above_hull_meV_per_atom": 127, "magnetic_order": "ferromagnetic"}, "notes_on_the_results": {"notes": ["The gap of these bands, 0.17 eV, is well under HSE06's, 0.59, so a light band's mass is probably too light.", "The real crystal may be a metal, without these band edges.", "The remaining notes are on the crystal's structure and ground state.", "The gap depends on the magnetic order: on the k-points of the final runs in r²SCAN+U+rVV10, an order with opposed spins at +2.4 meV per Mn has a gap about 0.3 eV wider than the given order's."], "on_the_method": {"known_error": "We have no test on magnets or on bands as narrow as its holes', whose masses depend strongly on the functional and the U, and whose real carriers often hop as small polarons."}}, "run_times": {"this_property": ["r²SCAN+U+rVV10 single point with band energies, 7 runs (12 atoms, 150 k-points, spin-polarised): from 16 s (bands at 1 k-point) to 85 s (bands at 212 k-points) on 16 vCPUs (Intel Xeon), summing to 6.0 min.", "BoltzTraP2, band interpolation and Boltzmann transport (12 atoms, 3 bands, 395 irreducible k-points): 18 s on 4 vCPUs (AMD EPYC).", "Together these used 97 vCPU-minutes."]}}